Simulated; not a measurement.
{"what": "the Al 2p and O 1s XPS lines at a defect", "defect": "a vacancy of O", "place": "6.7 Å into the amorphous Al₂O₃ from interface 1, the upper (001) face of Si under Al₂O₃", "stack": "Al₂O₃ on Si(001)", "series": ["XPS lines: the O vacancy in a stack of Al₂O₃ on Si(001), by its depth at interface 1, the upper (001) face of Si under Al₂O₃"], "model": "The clean cell has 255 atoms and is 10.9 × 10.9 Å in the plane. It repeats 17 Å of Si and 15 Å of amorphous Al₂O₃, with no vacuum. The cell is a periodic stack of 17 Å of Si(001), at its own r²SCAN lattice in the plane, and 15 Å of amorphous Al₂O₃, of about 3.2 g/cm³. The channel's two faces have 24 Si–O and 4 Si–H bonds, and 2 Si–Si between their own atoms. The film has just enough oxygen to close every shell. The learned potentials NEP89 and PET-MAD melted the film and cooled it over about 110 ps, with restraints that kept the faces' chosen bonds, the layers and a small dipole, and kept it from crystallising. It was chosen from several such quenches for a clean gap and a weak field in the channel, in r²SCAN. r²SCAN made and undid 12 defects in it, to let it settle, and relaxed its atoms and its period. A real interface has many local structures, and this is only one model. The disorder of so small a cell leaves a built-in field of about 0.7 V/nm in the film, in HSE06, which shifts its levels with depth.", "method": "XPS binding energies by ΔSCF in VASP 6.6.1, with plane waves to 420 eV and PAW potentials, in the screened hybrid HSE06, the meta-GGA r²SCAN and the GGA PBEsol, each self-consistent. A binding energy is the total energy with one core electron taken from one atom, less the ground state's, with the atoms held. The valence electrons relax about the hole. The hole is spherical and has no spin, and the other core electrons are frozen, so there are no multiplets, spin–orbit splittings, satellites or widths. The structures were relaxed beforehand in our DFT code's HSE06. The runs have the one k-point (¼, ¼, ¼). The electron leaves the cell, and the hole's periodic images are removed by this study's own solution of Komsa and Pasquarello's model, with the layers' calculated optical permittivities. That leaves a lone hole at its nearest interface, with the thick layer on each side going on for ever, and with any layer of under 8.5 Å between them as it is. No layer has free carriers. The defect has the lowest form that a search found near its site, from starts that were built by rule or proposed by learned potentials. It's named as it was built, and its bonds show what it became. Only a few of the added and near atoms have a hole. Most near ones were picked for a bond to an added atom or for the largest change of their potential in our DFT code, so they aren't typical. Each charge has the spin that a search for lower electronic states found in our DFT code, and keeps it with the hole. Of the charges that stayed at the defect, those given are up to three that HSE06 has lowest as the Fermi level crosses the gap of Si, with the one at its top, and the neutral one of a bare O vacancy. None under −4 was tried, and those over +4 only for some impurities and added protons. The defect's own images are removed by that model too, with static permittivities, and its cell is lined up with the clean stack at the far atoms. The PAW files are Al_GW, H, O and Si_GW. VASP's warning from BRMIX comes once, as a charged cell's run starts from neutral atoms' densities, and is harmless there. Where mixing didn't settle, a run went on by direct minimisation, and any error from FEXCP is that first try's.", "known_errors": "Against measurements, this study's HSE06 values (r²SCAN's at metals) were off on average by 0.32 eV (28.4%) in 55 shifts of atoms at interfaces or defects (with the right sign in 50 of the 51 of 0.3 eV or more), 0.33 eV (12.1%) in 16 shifts between layers (with the right sign in 16 of the 16 of 0.3 eV or more) and 0.42 eV (42% of a typical shift of 1 eV) in 38 lines counted from another element's or from a metal's Fermi level. Our marks are 25% with nine right signs in ten for each of the first two groups, and 0.5 eV for the third. By those, the first misses. Without GeO₂'s values, whose miss led us to change Ge's PAW file, the first group was 0.29 eV (26.6%) off, and the first misses. 49 more measured values have no calculated one. A measured peak's assignment to a bonding is itself often inferred, and some were measured on another shell, as Ga's and Ge's 3d. Of the shifts in the first two groups, O's 12 were 0.50 eV (32.1%) off. As a test of the frozen core, HSE06's shifts between gas molecules were set against all-electron ΔSCF in PySCF: Al 2p was, on average over 2 shifts, 0.15 eV (12%) off; O 1s was, on average over 15 shifts, 0.02 eV (1%) off. In r²SCAN, a cell of twice the area moved six shifts in three clean stacks by up to 0.04 eV (4% of a shift of 1 eV), and a 4 × 4 mesh of k-points by up to 0.01. A shift between two layers includes this model's interface dipole. Its error can only be judged from the band offsets, which have the functional's own error too. In our DFT code's HSE06 its barrier for holes from Si into amorphous Al₂O₃, as a mean over its interfaces, is 0.44 eV (14%) under the median of 4 laboratories' measurements, which span 0.8 eV. Over this study's defects the size checks average 0.02, 0.03 and 0.07 eV at charges 0, ±1 and ±2 (about 9, 3 and 6% of the initial-state changes), though far-reaching forms have none. At ±3 and ±4, where few have one, the correction for the defect's images averages 0.4 eV (25%). No higher charge has one, so those are the least sure. ", "notes": ["With the defect in charge +2, Al241 lies 1.4 Å from its own site in the clean stack; 7 bonds beyond the defect's own atoms have formed or broken, so the changes include a rearrangement of the stack.", "With the defect in charge 0, 5 bonds beyond the defect's own atoms have formed or broken, so the changes include a rearrangement of the stack.", "The Fermi levels given are this cell's. With the changes of HSE06's energies in a cell of twice the area, another charge is the lowest over 10% of the gap.", "No value is given where a run didn't converge or gave no result. That is so in HSE06 for Al192 in charge +2.", "No value is given where the hole pulls an empty level under the filled ones, and draws electrons into it, which sudden photoemission need not do. That is so in r²SCAN and PBEsol for Al192 in charge +2.", "A hole and its periodic images can pull an empty level under the filled ones, and the lowest state then has electrons in that level, which sudden photoemission need not put there. Where that happened or was likely, or the run didn't settle, the value is instead that of the state which direct minimisation reaches from the ground state's orbitals, with no empty bands, of which VASP warns. That is so in PBEsol for O135 in charge +2, and in r²SCAN and PBEsol for Al241 in charge +2."], "conventions": "A shift is positive where the binding energy is higher, and counts from a layer's mean line in the clean stack: Al 2p and O 1s from that of the amorphous Al₂O₃. A mean line is that of the layer's regular inner atoms, with their mean initial state and the mean screening of up to three of them. A shift's initial-state part is that of the core's Kohn–Sham level in the ground state, and its final-state part is the rest, which comes from how the hole is screened. Each binding energy is calculated as a difference from the same line in a gas, and put on an absolute scale by the measured Al 2p at 79.33 eV in Al(C₅H₇O₂)₃ (as given in Schaaf, Lawrence Berkeley Laboratory preprint LBL-4176, 1975, on an old scale that is probably about 0.2 eV low) and O 1s at 539.9 eV in H₂O (as given in Huang, J. Chem. Theory Comput., 20, 7990, 2024). A shift uses no measured value. The valence edge of Si is its bulk's, at the layer's middle in the clean stack, in each functional's own bands, and a crystal's includes spin–orbit coupling. Its distance from this cell's last filled level is our DFT code's, with r²SCAN's for PBEsol. A measurement from the Fermi level is higher by that level's height over the edge. An IAO charge is an atom's charge in our DFT code's intrinsic atomic orbitals, in HSE06, without the hole. Atoms keep their numbers in the clean stack. A depth counts from the plane that divides two layers, which an interface's own atoms can lie on either side of. Interface 1 is the upper (001) face of Si under Al₂O₃. Interface 2 is the lower (001) face of Si under Al₂O₃. Added atoms follow the last. A change is an atom's binding energy with the defect, less its own in the clean stack. Places in Å count from the defect's centre, with z across the layers. In the model of the images the defect is three Gaussian charges of either sign, at that centre and 4 Å above and below it, which add up to its own and are fitted to the far atoms' levels.", "mean_lines_of_the_clean_stack": [{"line": "Al 2p", "layer": "amorphous Al₂O₃", "inner_atoms": 40, "of_which_a_hole_counts_in_the_mean": 3, "shift_eV": "the zero", "Al 2p binding energy from the valence edge of Si, eV": {"HSE06": 74.8, "r²SCAN": 75.07, "PBEsol": 75.21}, "standard_deviation_of_their_initial_state_shifts_in_PBEsol_eV": 0.45, "slope_of_the_layer's_initial_state_shifts_along_z_in_PBEsol_eV_per_nm": 0.68, "part of the line that is screening by the other layers, in the continuum model, eV": -0.11}, {"line": "O 1s", "layer": "amorphous Al₂O₃", "inner_atoms": 62, "of_which_a_hole_counts_in_the_mean": 3, "shift_eV": "the zero", "O 1s binding energy from the valence edge of Si, eV": {"HSE06": 531.23, "r²SCAN": 531.54, "PBEsol": 531.76}, "standard_deviation_of_their_initial_state_shifts_in_PBEsol_eV": 0.49, "slope_of_the_layer's_initial_state_shifts_along_z_in_PBEsol_eV_per_nm": 0.68, "part of the line that is screening by the other layers, in the continuum model, eV": -0.12}], "the_same_atoms_in_the_clean_stack": [{"atom": "Al192", "place": "7.3 Å into the amorphous Al₂O₃ from interface 2", "bonds_angstrom": {"O141": 1.707, "O243": 1.732, "O228": 1.786, "O134": 1.798}, "iao_charge": 1.37, "Al 2p shift, eV": {"HSE06": -0.2, "r²SCAN": -0.21, "PBEsol": -0.18}, "parts_of_PBEsol's_shift_eV": {"initial_state": -0.21, "final_state": 0.03}}, {"atom": "O135", "place": "3.6 Å into the amorphous Al₂O₃ from interface 2", "bonds_angstrom": {"Al140": 1.703, "Al160": 1.703}, "bond_angles_degrees": [136], "iao_charge": -0.97, "O 1s shift, eV": {"HSE06": -1.6, "r²SCAN": -1.57, "PBEsol": -1.55}, "parts_of_PBEsol's_shift_eV": {"initial_state": -1.51, "final_state": -0.04}}, {"atom": "Al241", "place": "6.9 Å into the amorphous Al₂O₃ from interface 2", "bonds_angstrom": {"O232": 1.725, "O243": 1.735, "O128": 1.741, "O193": 1.779}, "iao_charge": 1.37, "Al 2p shift, eV": {"HSE06": -0.38, "r²SCAN": -0.4, "PBEsol": -0.35}, "parts_of_PBEsol's_shift_eV": {"initial_state": -0.39, "final_state": 0.04}}, {"atom": "O242", "place": "4.8 Å into the amorphous Al₂O₃ from interface 1", "bonds_angstrom": {"Al130": 1.867, "Al224": 1.891, "Al220": 1.909, "Al161": 2.056}, "iao_charge": -0.87, "O 1s shift, eV": {"HSE06": -0.57, "r²SCAN": -0.57, "PBEsol": -0.51}, "parts_of_PBEsol's_shift_eV": {"initial_state": -0.42, "final_state": -0.09}}], "with_the_defect": [{"charge": "+2", "net_spin_moment_mu_B": 0, "Fermi levels at which our DFT code's HSE06 has it lowest of the charges that stayed at the defect, in eV over the valence edge of Si where that layer comes nearest, in a gap of 1.13 eV": [0.0, 0.26], "place": "6.7 Å into the amorphous Al₂O₃ from interface 1", "new_bonds_angstrom": {"O116–Al253": 1.89, "O135–Al241": 1.9, "O173–Al254": 1.9, "Al224–O233": 1.96}, "broken_bonds_angstrom": {"O152–Al253": 2.99, "Al161–O242": 3.13, "O173–Al224": 3.5, "Al175–O251": 2.71, "O196–Al220": 2.82, "O227–Al253": 3.31}, "atoms_with_a_hole": [{"atom": "Al192", "which": "2.2 Å from the defect's centre", "place": "6.9 Å into the amorphous Al₂O₃ from interface 2", "bonds_angstrom": {"O141": 1.653, "O134": 1.694, "O228": 1.723}, "bond_angles_degrees": [107, 118, 123], "iao_charge": 1.48}, {"atom": "O135", "which": "5.0 Å from the defect's centre", "place": "4.5 Å into the amorphous Al₂O₃ from interface 2", "bonds_angstrom": {"Al140": 1.87, "Al160": 1.885, "Al241": 1.901}, "bond_angles_degrees": [107, 120, 124], "iao_charge": -0.88, "O 1s shift, eV": {"HSE06": 1.08, "r²SCAN": 1.04, "PBEsol": 0.97}, "parts_of_PBEsol's_shift_eV": {"initial_state": 1.22, "final_state": -0.25}, "change_eV": {"HSE06": 2.68, "r²SCAN": 2.62, "PBEsol": 2.52}, "parts_of_PBEsol's_change_eV": {"initial_state": 2.73, "final_state": -0.21}}, {"atom": "Al241", "which": "3.2 Å from the defect's centre", "place": "5.9 Å into the amorphous Al₂O₃ from interface 2", "bonds_angstrom": {"O128": 1.721, "O232": 1.784, "O193": 1.863, "O135": 1.901}, "iao_charge": 1.35, "Al 2p shift, eV": {"HSE06": 1.13, "r²SCAN": 1.11, "PBEsol": 1.08}, "parts_of_PBEsol's_shift_eV": {"initial_state": 1.12, "final_state": -0.04}, "change_eV": {"HSE06": 1.52, "r²SCAN": 1.51, "PBEsol": 1.42}, "parts_of_PBEsol's_change_eV": {"initial_state": 1.51, "final_state": -0.09}}, {"atom": "O242", "which": "2.3 Å from the defect's centre", "place": "5.2 Å into the amorphous Al₂O₃ from interface 1", "bonds_angstrom": {"Al224": 1.767, "Al220": 1.784, "Al130": 1.969}, "bond_angles_degrees": [92, 130, 139], "iao_charge": -0.9, "O 1s shift, eV": {"HSE06": 0.41, "r²SCAN": 0.4, "PBEsol": 0.31}, "parts_of_PBEsol's_shift_eV": {"initial_state": 0.42, "final_state": -0.11}, "change_eV": {"HSE06": 0.98, "r²SCAN": 0.96, "PBEsol": 0.83}, "parts_of_PBEsol's_change_eV": {"initial_state": 0.84, "final_state": -0.01}}], "near_atoms_angstrom": {"Al192": [-0.71, 1.68, 1.14], "O242": [1.57, 0.89, -1.43], "O149": [-1.27, 0.18, -2.13], "O228": [-2.25, 1.12, 0.6], "Al224": [0.51, 0.11, -2.61], "O173": [2.32, -1.42, -0.03], "O141": [0.13, 2.72, 0.17], "O193": [0.39, 2.71], "Al220": [2.84, 0.19, -0.39], "O166": [0.37, -1.79, -2.3], "O232": [0.2, -2.88, 0.61], "O128": [-1.97, 1.84], "Al157": [1.29, -2.66, -0.93], "O204": [2.6, 1.62], "Al241": [-0.5, -2.28, 2.13], "Al174": [-2.62, -0.96, -1.86], "Al130": [1.93, 2.7, -0.75], "O135": [-0.5, -3.54, 3.55]}, "PBEsol's initial-state changes of the near atoms' lines, with no hole, eV": {"Al192 2p": 1.98, "O242 1s": 0.84, "O149 1s": 1.03, "O228 1s": 1.43, "Al224 2p": 1.06, "O173 1s": 1.16, "O141 1s": 1.09, "O193 1s": 1.11, "Al220 2p": 0.57, "O166 1s": 1.43, "O232 1s": 0.66, "O128 1s": 0.23, "Al157 2p": 1.23, "O204 1s": 1.0, "Al241 2p": 1.51, "Al174 2p": 0.75, "Al130 2p": 0.79}}, {"charge": "0", "net_spin_moment_mu_B": 0, "Fermi levels at which our DFT code's HSE06 has it lowest of the charges that stayed at the defect, in eV over the valence edge of Si where that layer comes nearest, in a gap of 1.13 eV": [0.32, 1.13], "place": "6.7 Å into the amorphous Al₂O₃ from interface 1", "new_bonds_angstrom": {"O131–Al148": 2.09, "O173–Al254": 1.9, "Al224–O233": 1.96}, "broken_bonds_angstrom": {"Al161–O242": 3.03, "O173–Al224": 3.55, "Al175–O251": 2.62, "O196–Al220": 2.78}, "atoms_with_a_hole": [{"atom": "Al192", "which": "1.6 Å from the defect's centre", "place": "7.2 Å into the amorphous Al₂O₃ from interface 2", "bonds_angstrom": {"O141": 1.728, "O228": 1.834, "O134": 1.845, "Al241": 2.464}, "iao_charge": 0.91, "Al 2p shift, eV": {"HSE06": -1.47, "r²SCAN": -1.52, "PBEsol": -1.32}, "parts_of_PBEsol's_shift_eV": {"initial_state": -0.81, "final_state": -0.51}, "change_eV": {"HSE06": -1.27, "r²SCAN": -1.31, "PBEsol": -1.14}, "parts_of_PBEsol's_change_eV": {"initial_state": -0.6, "final_state": -0.54}}, {"atom": "O135", "which": "6.1 Å from the defect's centre", "place": "3.6 Å into the amorphous Al₂O₃ from interface 2", "bonds_angstrom": {"Al140": 1.699, "Al160": 1.705}, "bond_angles_degrees": [137], "iao_charge": -0.96, "O 1s shift, eV": {"HSE06": -1.68, "r²SCAN": -1.65, "PBEsol": -1.62}, "parts_of_PBEsol's_shift_eV": {"initial_state": -1.58, "final_state": -0.04}, "change_eV": {"HSE06": -0.08, "r²SCAN": -0.08, "PBEsol": -0.07}, "parts_of_PBEsol's_change_eV": {"initial_state": -0.07, "final_state": 0.0}}, {"atom": "Al241", "which": "1.6 Å from the defect's centre", "place": "6.9 Å into the amorphous Al₂O₃ from interface 2", "bonds_angstrom": {"O232": 1.787, "O128": 1.794, "O193": 1.813, "Al192": 2.464}, "iao_charge": 0.94, "Al 2p shift, eV": {"HSE06": -1.21, "r²SCAN": -1.27, "PBEsol": -1.08}, "parts_of_PBEsol's_shift_eV": {"initial_state": -0.62, "final_state": -0.46}, "change_eV": {"HSE06": -0.82, "r²SCAN": -0.88, "PBEsol": -0.73}, "parts_of_PBEsol's_change_eV": {"initial_state": -0.23, "final_state": -0.5}}, {"atom": "O242", "which": "2.4 Å from the defect's centre", "place": "5.1 Å into the amorphous Al₂O₃ from interface 1", "bonds_angstrom": {"Al224": 1.757, "Al220": 1.791, "Al130": 1.989}, "bond_angles_degrees": [91, 130, 138], "iao_charge": -0.9, "O 1s shift, eV": {"HSE06": -0.41, "r²SCAN": -0.41, "PBEsol": -0.4}, "parts_of_PBEsol's_shift_eV": {"initial_state": -0.26, "final_state": -0.14}, "change_eV": {"HSE06": 0.16, "r²SCAN": 0.15, "PBEsol": 0.11}, "parts_of_PBEsol's_change_eV": {"initial_state": 0.17, "final_state": -0.06}}], "near_atoms_angstrom": {"Al241": [-0.24, -1.13, 1.11], "Al192": [-0.56, 1.3, 0.82], "O242": [1.61, 0.96, -1.54], "O149": [-1.26, 0.25, -2.2], "O232": [0.13, -2.67, 0.29], "O173": [2.34, -1.38, -0.06], "Al224": [0.52, 0.19, -2.67], "O141": [0.11, 2.75, 0.15], "O228": [-2.37, 1.34, 0.54], "O193": [0.52, -0.76, 2.72], "O128": [-1.88, -1.18, 1.82], "Al220": [2.84, 0.24, -0.45], "O166": [0.45, -1.74, -2.45], "Al157": [1.36, -2.62, -1.07], "O204": [2.63, 1.66, 0.58], "O134": [-0.88, 1.63, 2.61], "Al174": [-2.62, -0.86, -1.85], "O135": [-0.67, -4.14, 4.42]}, "PBEsol's initial-state changes of the near atoms' lines, with no hole, eV": {"Al241 2p": -0.23, "Al192 2p": -0.6, "O242 1s": 0.17, "O149 1s": 0.54, "O232 1s": 0.08, "O173 1s": 0.81, "Al224 2p": 0.53, "O141 1s": -0.19, "O228 1s": -0.22, "O193 1s": -0.4, "O128 1s": -0.25, "Al220 2p": 0.06, "O166 1s": 1.09, "Al157 2p": 0.66, "O204 1s": 0.22, "O134 1s": -0.46, "Al174 2p": 0.22}}], "agreement_of_the_functionals_on_the_changes": {"margin": 0.1, "all methods": {"on_each_atom's_sign": {"agree": 6, "disagree": 0, "too_close_to_tell": 1}, "on_each_pair's_order": {"agree": 21, "disagree": 0}}, "r²SCAN against HSE06": {"on_each_atom's_sign": {"agree": 6, "disagree": 0, "too_close_to_tell": 1}, "on_each_pair's_order": {"agree": 21, "disagree": 0}, "mean_difference": -0.0286, "mean_absolute_difference_as_percent_of_the_mean_size": 2.7, "mean_absolute_difference_in_changes_between_atoms_as_percent_of_their_mean_size": 1.8}, "PBEsol against HSE06": {"on_each_atom's_sign": {"agree": 6, "disagree": 0, "too_close_to_tell": 1}, "on_each_pair's_order": {"agree": 21, "disagree": 0}, "mean_difference": -0.0329, "mean_absolute_difference_as_percent_of_the_mean_size": 9.2, "mean_absolute_difference_in_changes_between_atoms_as_percent_of_their_mean_size": 8.3}}, "median minutes for one hole on 32 CPUs, with each functional starting from the last one's orbitals": {"PBEsol": 3.1, "r²SCAN": 4.2, "HSE06": 20.8}, "run_times": ["single points of the ground state in VASP, in PBEsol, then r²SCAN, then HSE06, 3 runs (254 to 255 atoms): 1,375 to 2,507 s each on 32 vCPUs (AMD EPYC, Intel Xeon).", "single points with a core hole in VASP, in PBEsol, then r²SCAN, then HSE06, 17 runs (254 to 255 atoms): 1,284 to 4,194 s each on 32 vCPUs (AMD EPYC, Intel Xeon).", "single points with a core hole in VASP, in PBEsol, then r²SCAN (254 atoms): 1,166 s on 32 vCPUs (AMD EPYC).", "single points with a core hole and no empty bands in VASP, from PBEsol's ground state, in PBEsol (254 atoms): 409 s on 32 vCPUs (AMD EPYC).", "single points with a core hole and no empty bands in VASP, from PBEsol's ground state, in PBEsol, then r²SCAN (254 atoms): 309 s on 32 vCPUs (AMD EPYC)."]}